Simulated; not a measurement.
{"material": "amorphous Hf₀.₉Sr₀.₁O₁.₉ on 4H-SiC", "family": "amorphous insulators on GaN and silicon carbide", "design": {"channel": "4H-SiC", "host": "Hf", "guest": "Sr", "share": 0.1, "nitrogen": 0}, "what": "one periodic stack of amorphous Hf₀.₉Sr₀.₁O₁.₉ and 4H-SiC(0001), with two interfaces", "formula": "Hf29Sr3C120H24O73Si120", "method": "Quenched from the melt with the learned potential PET-MAD, and partly relaxed in r²SCAN with the channel's inner planes held. The barriers use this stack's line-up, HSE06 edges for the channel, and dielectric-dependent PBE0 edges for the vibrating glass. The channel is two mirrored halves, whose backs are capped with hydrogen and face each other across a gap.", "check_against_measurements": {"summary": "Barriers for holes were compared with 18 photoemission values from three groups, mostly of simple oxides on GaN. A change of insulator within one group's values was 0.63 eV off, against 1.03 eV for predicting no change, but among the metal oxides alone it was hardly better than predicting no change. Barriers for electrons failed the same check (1.6 eV off, no better than no change), and oxynitrides, the interface's own dipole and the other properties are unchecked.", "properties": {"barrier for holes": {"bar": "missed, with an error in a change of 0.63 eV, where 0.5 was allowed and predicting no change gives 1.03", "least_change_taken_as_resolved": "0.65 eV"}}, "failed": {"barrier for electrons": "an error in a change of 1.63 eV, against a bar of 0.50 and 1.60 for predicting no change"}}, "known_limit": "Against 12 measured cases on GaN and SiC, ten of this method's conduction edges were within about 0.8 eV, as often high as low. MgO's was about 3 eV too low, and that of an oxide of Al and Ti 1.5 eV too high. So a change in the barrier for electrons between insulators was no better than predicting none.", "caveats": ["By our own rule, a cell is partly crystallised if its cations' strongest Bragg peak is over half a perfect crystal's. Glassy ones have 0.15 to 0.4 of it, and some lie between.", "The hybrid's gaps of these glasses can miss those of real films by about 2 eV either way. Silica's is 9.9 eV against a measured 8.9 (Afanas'ev and Stesmans, 2000), and MgO's barriers on GaN are 2.3 eV for holes and 0.1 for electrons, against a measured 1.2 and 2.8 (Supardan and colleagues, 2019)."], "against_photoemission": "This very pair wasn't compared. In the check's HfO₂ on 4H-SiC, the insulator's conduction edge over the channel's valence edge is 0.23 eV above one group's measured value, and the barrier for holes is 0.57 eV above one group's measured value. This design may miss by another amount.", "quench_ps": 14.1, "partly_crystallised": false, "strongest_bragg_peak_of_the_cations": 0.324, "barriers_ev": {"electrons": 0.667, "holes": 2.327}, "r2scan_gap_at_one_k_point_ev": 2.703, "largest_force_left_ev_angstrom": 0.151, "structure_from_learned_potential": {"lattice_angstrom": [[9.228, 5.328, 0.0], [-9.228, 5.328, 0.0], [0.0, 0.0, 43.527]], "sites_fractional": [["Si", 0.0003, 0.5026, 0.6299], ["Si", 0.1652, 0.8365, 0.6285], ["Si", 0.9971, 0.0019, 0.6299], ["Si", 0.1659, 0.3351, 0.6314], ["Si", 0.3297, 0.6691, 0.6317], ["Si", 0.3318, 0.1671, 0.6301], ["Si", 0.508, 0.5057, 0.6322], ["Si", 0.6671, 0.8363, 0.6294], ["Si", 0.4974, 0.9999, 0.6288], ["Si", 0.6671, 0.3374, 0.6305], ["Si", 0.8347, 0.6716, 0.6279], ["Si", 0.8312, 0.1697, 0.6289], ["C", 0.1653, 0.6688, 0.6154], ["C", 0.3321, 0.0014, 0.6147], ["C", 0.1652, 0.1687, 0.616], ["C", 0.3355, 0.5027, 0.618], ["C", 0.4976, 0.8327, 0.6158], ["C", 0.5, 0.3353, 0.6165], ["C", 0.6673, 0.6701, 0.6146], ["C", 0.8334, 0.004, 0.6152], ["C", 0.6651, 0.1695, 0.6152], ["C", 0.8336, 0.5015, 0.6154], ["C", 0.0008, 0.8385, 0.6145], ["C", 0.0002, 0.3359, 0.6155], ["Si", 0.1665, 0.6669, 0.5719], ["Si", 0.3331, 0.0003, 0.5716], ["Si", 0.1663, 0.1671, 0.5722], ["Si", 0.334, 0.5006, 0.5731], ["Si", 0.4991, 0.8325, 0.5721], ["Si", 0.5, 0.3338, 0.5725], ["Si", 0.6661, 0.6669, 0.5717], ["Si", 0.8336, 0.0007, 0.5717], ["Si", 0.6664, 0.1675, 0.5718], ["Si", 0.8332, 0.4997, 0.5719], ["Si", 0.0003, 0.8346, 0.5714], ["Si", 0.0002, 0.3338, 0.572], ["C", 0.1667, 0.5, 0.5574], ["C", 0.3333, 0.8333, 0.5574], ["C", 0.1667, 1.0, 0.5574], ["C", 0.3333, 0.3333, 0.5574], ["C", 0.5, 0.6667, 0.5574], ["C", 0.5, 0.1667, 0.5574], ["C", 0.6667, 0.5, 0.5574], ["C", 0.8333, 0.8333, 0.5574], ["C", 0.6667, 1.0, 0.5574], ["C", 0.8333, 0.3333, 0.5574], ["C", 0.0, 0.6667, 0.5574], ["C", 0.0, 0.1667, 0.5574], ["Si", 0.1667, 0.5, 0.5139], ["Si", 0.3333, 0.8333, 0.5139], ["Si", 0.1667, 1.0, 0.5139], ["Si", 0.3333, 0.3333, 0.5139], ["Si", 0.5, 0.6667, 0.5139], ["Si", 0.5, 0.1667, 0.5139], ["Si", 0.6667, 0.5, 0.5139], ["Si", 0.8333, 0.8333, 0.5139], ["Si", 0.6667, 1.0, 0.5139], ["Si", 0.8333, 0.3333, 0.5139], ["Si", 0.0, 0.6667, 0.5139], ["Si", 0.0, 0.1667, 0.5139], ["C", 0.1667, 0.6667, 0.4994], ["C", 0.3333, 0.0, 0.4994], ["C", 0.1667, 0.1667, 0.4994], ["C", 0.3333, 0.5, 0.4994], ["C", 0.5, 0.8333, 0.4994], ["C", 0.5, 0.3333, 0.4994], ["C", 0.6667, 0.6667, 0.4994], ["C", 0.8333, 0.0, 0.4994], ["C", 0.6667, 0.1667, 0.4994], ["C", 0.8333, 0.5, 0.4994], ["C", 0.0, 0.8333, 0.4994], ["C", 0.0, 0.3333, 0.4994], ["Si", 0.1667, 0.6667, 0.456], ["Si", 0.3333, 0.0, 0.456], ["Si", 0.1667, 0.1667, 0.456], ["Si", 0.3333, 0.5, 0.456], ["Si", 0.5, 0.8333, 0.456], ["Si", 0.5, 0.3333, 0.456], ["Si", 0.6667, 0.6667, 0.456], ["Si", 0.8333, 0.0, 0.456], ["Si", 0.6667, 0.1667, 0.456], ["Si", 0.8333, 0.5, 0.456], ["Si", 0.0, 0.8333, 0.456], ["Si", 0.0, 0.3333, 0.456], ["C", 1.0, 0.5, 0.4417], ["C", 0.1667, 0.8333, 0.4417], ["C", 0.0, 0.0, 0.4417], ["C", 0.1667, 0.3333, 0.4417], ["C", 0.3333, 0.6667, 0.4417], ["C", 0.3333, 0.1667, 0.4417], ["C", 0.5, 0.5, 0.4417], ["C", 0.6667, 0.8333, 0.4417], ["C", 0.5, 1.0, 0.4417], ["C", 0.6667, 0.3333, 0.4417], ["C", 0.8333, 0.6667, 0.4417], ["C", 0.8333, 0.1667, 0.4417], ["Si", 1.0, 0.5, 0.3982], ["Si", 0.1667, 0.8333, 0.3982], ["Si", 0.0, 0.0, 0.3982], ["Si", 0.1667, 0.3333, 0.3982], ["Si", 0.3333, 0.6667, 0.3982], ["Si", 0.3333, 0.1667, 0.3982], ["Si", 0.5, 0.5, 0.3982], ["Si", 0.6667, 0.8333, 0.3982], ["Si", 0.5, 1.0, 0.3982], ["Si", 0.6667, 0.3333, 0.3982], ["Si", 0.8333, 0.6667, 0.3982], ["Si", 0.8333, 0.1667, 0.3982], ["C", 0.1667, 0.6667, 0.3837], ["C", 0.3333, 0.0, 0.3837], ["C", 0.1667, 0.1667, 0.3837], ["C", 0.3333, 0.5, 0.3837], ["C", 0.5, 0.8333, 0.3837], ["C", 0.5, 0.3333, 0.3837], ["C", 0.6667, 0.6667, 0.3837], ["C", 0.8333, 0.0, 0.3837], ["C", 0.6667, 0.1667, 0.3837], ["C", 0.8333, 0.5, 0.3837], ["C", 0.0, 0.8333, 0.3837], ["C", 0.0, 0.3333, 0.3837], ["H", 0.1667, 0.6667, 0.3591], ["H", 0.3333, 0.0, 0.3591], ["H", 0.1667, 0.1667, 0.3591], ["H", 0.3333, 0.5, 0.3591], ["H", 0.5, 0.8333, 0.3591], ["H", 0.5, 0.3333, 0.3591], ["H", 0.6667, 0.6667, 0.3591], ["H", 0.8333, 0.0, 0.3591], ["H", 0.6667, 0.1667, 0.3591], ["H", 0.8333, 0.5, 0.3591], ["H", 0.0, 0.8333, 0.3591], ["H", 0.0, 0.3333, 0.3591], ["Si", 0.0027, 0.5014, 0.0001], ["Si", 0.1693, 0.8384, 0.9997], ["Si", 0.0013, 0.0018, 0.9995], ["Si", 0.1672, 0.3352, 0.0001], ["Si", 0.3374, 0.6705, 0.0004], ["Si", 0.3346, 0.1704, 0.9996], ["Si", 0.503, 0.5048, 0.001], ["Si", 0.6716, 0.8371, 0.9987], ["Si", 0.5028, 0.0032, 0.0], ["Si", 0.6668, 0.337, 0.9996], ["Si", 0.8365, 0.6678, 0.0002], ["Si", 0.8358, 0.1672, 0.9987], ["C", 0.1695, 0.6706, 0.014], ["C", 0.3351, 0.0036, 0.0141], ["C", 0.1674, 0.1681, 0.0141], ["C", 0.3347, 0.5028, 0.0145], ["C", 0.5042, 0.836, 0.0141], ["C", 0.4998, 0.3358, 0.0146], ["C", 0.6703, 0.6706, 0.0142], ["C", 0.8355, 0.0014, 0.0141], ["C", 0.6696, 0.17, 0.0134], ["C", 0.8357, 0.5009, 0.0144], ["C", 0.0027, 0.8363, 0.0142], ["C", 0.0004, 0.3344, 0.0142], ["Si", 0.1671, 0.6675, 0.0577], ["Si", 0.3334, 0.0006, 0.0577], ["Si", 0.1667, 0.1668, 0.0576], ["Si", 0.3334, 0.5004, 0.0579], ["Si", 0.501, 0.8337, 0.0576], ["Si", 0.4997, 0.3335, 0.0578], ["Si", 0.6674, 0.6677, 0.0577], ["Si", 0.8336, 0.0, 0.0575], ["Si", 0.6675, 0.1674, 0.0573], ["Si", 0.8337, 0.4999, 0.0577], ["Si", 0.0005, 0.834, 0.0577], ["Si", 0.9996, 0.3333, 0.0576], ["C", 0.1667, 0.5, 0.0722], ["C", 0.3333, 0.8333, 0.0722], ["C", 0.1667, 1.0, 0.0722], ["C", 0.3333, 0.3333, 0.0722], ["C", 0.5, 0.6667, 0.0722], ["C", 0.5, 0.1667, 0.0722], ["C", 0.6667, 0.5, 0.0722], ["C", 0.8333, 0.8333, 0.0722], ["C", 0.6667, 1.0, 0.0722], ["C", 0.8333, 0.3333, 0.0722], ["C", 0.0, 0.6667, 0.0722], ["C", 0.0, 0.1667, 0.0722], ["Si", 0.1667, 0.5, 0.1157], ["Si", 0.3333, 0.8333, 0.1157], ["Si", 0.1667, 1.0, 0.1157], ["Si", 0.3333, 0.3333, 0.1157], ["Si", 0.5, 0.6667, 0.1157], ["Si", 0.5, 0.1667, 0.1157], ["Si", 0.6667, 0.5, 0.1157], ["Si", 0.8333, 0.8333, 0.1157], ["Si", 0.6667, 1.0, 0.1157], ["Si", 0.8333, 0.3333, 0.1157], ["Si", 0.0, 0.6667, 0.1157], ["Si", 0.0, 0.1667, 0.1157], ["C", 0.1667, 0.6667, 0.1302], ["C", 0.3333, 0.0, 0.1302], ["C", 0.1667, 0.1667, 0.1302], ["C", 0.3333, 0.5, 0.1302], ["C", 0.5, 0.8333, 0.1302], ["C", 0.5, 0.3333, 0.1302], ["C", 0.6667, 0.6667, 0.1302], ["C", 0.8333, 0.0, 0.1302], ["C", 0.6667, 0.1667, 0.1302], ["C", 0.8333, 0.5, 0.1302], ["C", 0.0, 0.8333, 0.1302], ["C", 0.0, 0.3333, 0.1302], ["Si", 0.1667, 0.6667, 0.1736], ["Si", 0.3333, 0.0, 0.1736], ["Si", 0.1667, 0.1667, 0.1736], ["Si", 0.3333, 0.5, 0.1736], ["Si", 0.5, 0.8333, 0.1736], ["Si", 0.5, 0.3333, 0.1736], ["Si", 0.6667, 0.6667, 0.1736], ["Si", 0.8333, 0.0, 0.1736], ["Si", 0.6667, 0.1667, 0.1736], ["Si", 0.8333, 0.5, 0.1736], ["Si", 0.0, 0.8333, 0.1736], ["Si", 0.0, 0.3333, 0.1736], ["C", 1.0, 0.5, 0.1879], ["C", 0.1667, 0.8333, 0.1879], ["C", 0.0, 0.0, 0.1879], ["C", 0.1667, 0.3333, 0.1879], ["C", 0.3333, 0.6667, 0.1879], ["C", 0.3333, 0.1667, 0.1879], ["C", 0.5, 0.5, 0.1879], ["C", 0.6667, 0.8333, 0.1879], ["C", 0.5, 1.0, 0.1879], ["C", 0.6667, 0.3333, 0.1879], ["C", 0.8333, 0.6667, 0.1879], ["C", 0.8333, 0.1667, 0.1879], ["Si", 1.0, 0.5, 0.2314], ["Si", 0.1667, 0.8333, 0.2314], ["Si", 0.0, 0.0, 0.2314], ["Si", 0.1667, 0.3333, 0.2314], ["Si", 0.3333, 0.6667, 0.2314], ["Si", 0.3333, 0.1667, 0.2314], ["Si", 0.5, 0.5, 0.2314], ["Si", 0.6667, 0.8333, 0.2314], ["Si", 0.5, 1.0, 0.2314], ["Si", 0.6667, 0.3333, 0.2314], ["Si", 0.8333, 0.6667, 0.2314], ["Si", 0.8333, 0.1667, 0.2314], ["C", 0.1667, 0.6667, 0.2459], ["C", 0.3333, 0.0, 0.2459], ["C", 0.1667, 0.1667, 0.2459], ["C", 0.3333, 0.5, 0.2459], ["C", 0.5, 0.8333, 0.2459], ["C", 0.5, 0.3333, 0.2459], ["C", 0.6667, 0.6667, 0.2459], ["C", 0.8333, 0.0, 0.2459], ["C", 0.6667, 0.1667, 0.2459], ["C", 0.8333, 0.5, 0.2459], ["C", 0.0, 0.8333, 0.2459], ["C", 0.0, 0.3333, 0.2459], ["H", 0.1667, 0.6667, 0.2705], ["H", 0.3333, 0.0, 0.2705], ["H", 0.1667, 0.1667, 0.2705], ["H", 0.3333, 0.5, 0.2705], ["H", 0.5, 0.8333, 0.2705], ["H", 0.5, 0.3333, 0.2705], ["H", 0.6667, 0.6667, 0.2705], ["H", 0.8333, 0.0, 0.2705], ["H", 0.6667, 0.1667, 0.2705], ["H", 0.8333, 0.5, 0.2705], ["H", 0.0, 0.8333, 0.2705], ["H", 0.0, 0.3333, 0.2705], ["Hf", 0.7807, 0.4906, 0.8037], ["O", 0.9907, 0.994, 0.6688], ["O", 0.7548, 0.1155, 0.8272], ["O", 0.1604, 0.8383, 0.667], ["O", 0.5568, 0.4142, 0.7929], ["Hf", 0.9946, 0.3269, 0.6966], ["O", 0.0518, 0.1122, 0.9072], ["O", 0.1705, 0.8444, 0.9609], ["O", 0.4922, 0.8106, 0.9073], ["Hf", 0.6331, 0.1576, 0.6941], ["O", 0.1786, 0.6726, 0.9154], ["O", 0.7294, 0.2841, 0.7841], ["O", 0.2212, 0.7971, 0.7817], ["O", 0.7572, 0.8372, 0.9016], ["Hf", 0.4323, 0.2654, 0.7558], ["O", 0.786, 0.1366, 0.8965], ["O", 0.8138, 0.6783, 0.7783], ["O", 0.3326, 0.2331, 0.9035], ["O", 0.0711, 0.9531, 0.7862], ["O", 0.4871, 0.1243, 0.7282], ["O", 0.0712, 0.8098, 0.8466], ["O", 0.9917, 0.2626, 0.7746], ["O", 0.6728, 0.3414, 0.6693], ["Hf", 0.1621, 0.0094, 0.6957], ["O", 0.6727, 0.0026, 0.7187], ["O", 0.8415, 0.1542, 0.9615], ["O", 0.0915, 0.3947, 0.8921], ["O", 0.0106, 0.504, 0.6684], ["Sr", 0.4266, 0.5861, 0.7112], ["Hf", 0.5819, 0.1237, 0.8119], ["Hf", 0.179, 0.5794, 0.7702], ["Hf", 0.5655, 0.6768, 0.9265], ["O", 0.4933, 0.9931, 0.9629], ["Hf", 0.4225, 0.1389, 0.8743], ["O", 0.7769, 0.6039, 0.84], ["Hf", 0.2051, 0.2991, 0.8755], ["O", 0.5096, 0.5142, 0.9632], ["O", 0.3184, 0.9828, 0.9067], ["Hf", 0.2135, 0.9632, 0.8191], ["O", 0.5718, 0.7041, 0.8118], ["Hf", 0.5212, 0.3629, 0.9327], ["O", 0.4983, 0.0057, 0.6661], ["Hf", 0.3932, 0.9309, 0.7517], ["O", 0.0053, 0.0032, 0.9613], ["O", 0.9725, 0.5686, 0.7791], ["Hf", 0.9661, 0.2943, 0.8191], ["O", 0.1498, 0.3312, 0.6691], ["Hf", 0.1842, 0.4888, 0.9322], ["O", 0.7037, 0.7198, 0.7175], ["Hf", 0.0729, 0.1211, 0.76], ["Hf", 0.0097, 0.7615, 0.7559], ["O", 0.5934, 0.257, 0.9044], ["O", 0.8361, 0.9855, 0.7715], ["O", 0.8878, 0.5162, 0.8988], ["O", 0.3928, 0.0867, 0.7855], ["Hf", 0.7741, 0.8179, 0.8002], ["Hf", 0.158, 0.6843, 0.6979], ["O", 0.6536, 0.3463, 0.9627], ["Hf", 0.7802, 0.3151, 0.8811], ["O", 0.4084, 0.9801, 0.8416], ["O", 0.0587, 0.2148, 0.8427], ["Hf", 0.984, 0.6536, 0.9335], ["Hf", 0.8528, 0.0357, 0.9271], ["O", 0.3274, 0.741, 0.7311], ["O", 0.3146, 0.1489, 0.6673], ["O", 0.0175, 0.511, 0.962], ["O", 0.9601, 0.15, 0.7222], ["O", 0.3313, 0.1744, 0.9613], ["O", 0.6342, 0.5475, 0.9097], ["Sr", 0.134, 0.619, 0.8596], ["O", 0.6107, 0.2607, 0.8478], ["O", 0.8246, 0.1778, 0.6672], ["O", 0.8908, 0.4167, 0.84], ["O", 0.8515, 0.892, 0.8415], ["O", 0.1983, 0.8767, 0.7249], ["O", 0.9852, 0.9254, 0.7283], ["O", 0.156, 0.4976, 0.8126], ["O", 0.0173, 0.8306, 0.9089], ["Sr", 0.6373, 0.9063, 0.8616], ["O", 0.538, 0.5171, 0.6692], ["Hf", 0.807, 0.9243, 0.7029], ["O", 0.3538, 0.558, 0.7681], ["O", 0.8489, 0.6653, 0.9631], ["Hf", 0.8792, 0.7637, 0.8698], ["O", 0.9417, 0.6364, 0.718], ["O", 0.8405, 0.6755, 0.6646], ["O", 0.1654, 0.3422, 0.9629], ["Hf", 0.7204, 0.556, 0.6993], ["Hf", 0.1671, 0.0345, 0.9291], ["O", 0.577, 0.991, 0.7761], ["O", 0.5547, 0.4226, 0.7278], ["O", 0.6802, 0.85, 0.6663], ["Hf", 0.7806, 0.14, 0.7557], ["O", 0.2715, 0.2772, 0.7811], ["O", 0.6801, 0.8392, 0.9604], ["O", 0.1146, 0.4953, 0.725], ["O", 0.264, 0.1282, 0.8474], ["O", 0.3538, 0.4415, 0.8478], ["Hf", 0.4148, 0.4866, 0.8049], ["O", 0.8089, 0.2878, 0.7219], ["Hf", 0.3641, 0.8513, 0.9323], ["O", 0.3615, 0.5097, 0.9132], ["O", 0.341, 0.6736, 0.962], ["O", 0.3098, 0.6723, 0.6694], ["O", 0.2414, 0.1643, 0.7294]]}, "structure_after_r2scan": {"lattice_angstrom": [[9.228, 5.328, 0.0], [-9.228, 5.328, 0.0], [0.0, 0.0, 43.527]], "sites_fractional": [["Si", 0.9978, 0.4983, 0.6297], ["Si", 0.1633, 0.8321, 0.6283], ["Si", 0.9953, 0.998, 0.6298], ["Si", 0.1639, 0.3314, 0.6312], ["Si", 0.328, 0.6653, 0.6312], ["Si", 0.3288, 0.1625, 0.6302], ["Si", 0.5054, 0.5013, 0.6317], ["Si", 0.6653, 0.8323, 0.6292], ["Si", 0.4956, 0.9964, 0.6285], ["Si", 0.6646, 0.333, 0.6304], ["Si", 0.8322, 0.6675, 0.6282], ["Si", 0.8286, 0.1657, 0.6286], ["C", 0.1633, 0.6651, 0.6152], ["C", 0.3303, 0.9979, 0.6147], ["C", 0.1634, 0.1655, 0.616], ["C", 0.3336, 0.4993, 0.6178], ["C", 0.4963, 0.8297, 0.6157], ["C", 0.4974, 0.3312, 0.6165], ["C", 0.6656, 0.6667, 0.6146], ["C", 0.8315, 0.0005, 0.6152], ["C", 0.6632, 0.1661, 0.615], ["C", 0.8316, 0.4983, 0.6155], ["C", 0.9987, 0.8345, 0.6146], ["C", 0.9982, 0.3323, 0.6155], ["Si", 0.1661, 0.6662, 0.5718], ["Si", 0.3327, 0.9996, 0.5716], ["Si", 0.1659, 0.1665, 0.5723], ["Si", 0.3338, 0.4999, 0.573], ["Si", 0.4989, 0.8319, 0.5721], ["Si", 0.4995, 0.3328, 0.5725], ["Si", 0.666, 0.6664, 0.5717], ["Si", 0.8334, 0.0002, 0.5717], ["Si", 0.666, 0.1669, 0.5717], ["Si", 0.8328, 0.4991, 0.5719], ["Si", 0.9998, 0.8339, 0.5715], ["Si", 0.9998, 0.3331, 0.572], ["C", 0.1667, 0.5, 0.5574], ["C", 0.3333, 0.8333, 0.5574], ["C", 0.1667, 1.0, 0.5574], ["C", 0.3333, 0.3333, 0.5574], ["C", 0.5, 0.6667, 0.5574], ["C", 0.5, 0.1667, 0.5574], ["C", 0.6667, 0.5, 0.5574], ["C", 0.8333, 0.8333, 0.5574], ["C", 0.6667, 1.0, 0.5574], ["C", 0.8333, 0.3333, 0.5574], ["C", 0.0, 0.6667, 0.5574], ["C", 0.0, 0.1667, 0.5574], ["Si", 0.1667, 0.5, 0.5139], ["Si", 0.3333, 0.8333, 0.5139], ["Si", 0.1667, 1.0, 0.5139], ["Si", 0.3333, 0.3333, 0.5139], ["Si", 0.5, 0.6667, 0.5139], ["Si", 0.5, 0.1667, 0.5139], ["Si", 0.6667, 0.5, 0.5139], ["Si", 0.8333, 0.8333, 0.5139], ["Si", 0.6667, 1.0, 0.5139], ["Si", 0.8333, 0.3333, 0.5139], ["Si", 0.0, 0.6667, 0.5139], ["Si", 0.0, 0.1667, 0.5139], ["C", 0.1667, 0.6667, 0.4994], ["C", 0.3333, 0.0, 0.4994], ["C", 0.1667, 0.1667, 0.4994], ["C", 0.3333, 0.5, 0.4994], ["C", 0.5, 0.8333, 0.4994], ["C", 0.5, 0.3333, 0.4994], ["C", 0.6667, 0.6667, 0.4994], ["C", 0.8333, 0.0, 0.4994], ["C", 0.6667, 0.1667, 0.4994], ["C", 0.8333, 0.5, 0.4994], ["C", 0.0, 0.8333, 0.4994], ["C", 0.0, 0.3333, 0.4994], ["Si", 0.1667, 0.6667, 0.456], ["Si", 0.3333, 0.0, 0.456], ["Si", 0.1667, 0.1667, 0.456], ["Si", 0.3333, 0.5, 0.456], ["Si", 0.5, 0.8333, 0.456], ["Si", 0.5, 0.3333, 0.456], ["Si", 0.6667, 0.6667, 0.456], ["Si", 0.8333, 0.0, 0.456], ["Si", 0.6667, 0.1667, 0.456], ["Si", 0.8333, 0.5, 0.456], ["Si", 0.0, 0.8333, 0.456], ["Si", 0.0, 0.3333, 0.456], ["C", 1.0, 0.5, 0.4417], ["C", 0.1667, 0.8333, 0.4417], ["C", 0.0, 0.0, 0.4417], ["C", 0.1667, 0.3333, 0.4417], ["C", 0.3333, 0.6667, 0.4417], ["C", 0.3333, 0.1667, 0.4417], ["C", 0.5, 0.5, 0.4417], ["C", 0.6667, 0.8333, 0.4417], ["C", 0.5, 1.0, 0.4417], ["C", 0.6667, 0.3333, 0.4417], ["C", 0.8333, 0.6667, 0.4417], ["C", 0.8333, 0.1667, 0.4417], ["Si", 1.0, 0.5, 0.3982], ["Si", 0.1667, 0.8333, 0.3982], ["Si", 0.0, 0.0, 0.3982], ["Si", 0.1667, 0.3333, 0.3982], ["Si", 0.3333, 0.6667, 0.3982], ["Si", 0.3333, 0.1667, 0.3982], ["Si", 0.5, 0.5, 0.3982], ["Si", 0.6667, 0.8333, 0.3982], ["Si", 0.5, 1.0, 0.3982], ["Si", 0.6667, 0.3333, 0.3982], ["Si", 0.8333, 0.6667, 0.3982], ["Si", 0.8333, 0.1667, 0.3982], ["C", 0.1667, 0.6667, 0.3837], ["C", 0.3333, 0.0, 0.3837], ["C", 0.1667, 0.1667, 0.3837], ["C", 0.3333, 0.5, 0.3837], ["C", 0.5, 0.8333, 0.3837], ["C", 0.5, 0.3333, 0.3837], ["C", 0.6667, 0.6667, 0.3837], ["C", 0.8333, 0.0, 0.3837], ["C", 0.6667, 0.1667, 0.3837], ["C", 0.8333, 0.5, 0.3837], ["C", 0.0, 0.8333, 0.3837], ["C", 0.0, 0.3333, 0.3837], ["H", 0.1667, 0.6667, 0.3591], ["H", 0.3333, 0.0, 0.3591], ["H", 0.1667, 0.1667, 0.3591], ["H", 0.3333, 0.5, 0.3591], ["H", 0.5, 0.8333, 0.3591], ["H", 0.5, 0.3333, 0.3591], ["H", 0.6667, 0.6667, 0.3591], ["H", 0.8333, 0.0, 0.3591], ["H", 0.6667, 0.1667, 0.3591], ["H", 0.8333, 0.5, 0.3591], ["H", 0.0, 0.8333, 0.3591], ["H", 0.0, 0.3333, 0.3591], ["Si", 0.0025, 0.4985, 0.0001], ["Si", 0.1686, 0.8354, 0.9998], ["Si", 0.0008, 0.9991, 0.9998], ["Si", 0.1671, 0.3327, 0.0002], ["Si", 0.3369, 0.6677, 0.0006], ["Si", 0.3339, 0.1676, 0.9997], ["Si", 0.503, 0.5024, 0.0011], ["Si", 0.6714, 0.835, 0.9992], ["Si", 0.5021, 0.0005, 0.9999], ["Si", 0.666, 0.3343, 0.9993], ["Si", 0.8363, 0.6653, 0.0001], ["Si", 0.8354, 0.1649, 0.9987], ["C", 0.169, 0.6683, 0.0139], ["C", 0.3348, 0.0012, 0.014], ["C", 0.1671, 0.166, 0.014], ["C", 0.3347, 0.5005, 0.0145], ["C", 0.5038, 0.834, 0.0141], ["C", 0.4996, 0.3335, 0.0145], ["C", 0.6704, 0.6685, 0.0142], ["C", 0.8354, 0.9997, 0.0141], ["C", 0.669, 0.1678, 0.0131], ["C", 0.8351, 0.4984, 0.0142], ["C", 0.0021, 0.8338, 0.0142], ["C", 0.0003, 0.3321, 0.0142], ["Si", 0.1669, 0.6671, 0.0577], ["Si", 0.3333, 0.0002, 0.0576], ["Si", 0.1666, 0.1664, 0.0576], ["Si", 0.3334, 0.5, 0.0579], ["Si", 0.501, 0.8333, 0.0576], ["Si", 0.4996, 0.333, 0.0578], ["Si", 0.6675, 0.6673, 0.0577], ["Si", 0.8335, 0.9998, 0.0576], ["Si", 0.6673, 0.167, 0.0572], ["Si", 0.8335, 0.4992, 0.0576], ["Si", 0.0004, 0.8334, 0.0577], ["Si", 0.9994, 0.3328, 0.0576], ["C", 0.1667, 0.5, 0.0722], ["C", 0.3333, 0.8333, 0.0722], ["C", 0.1667, 1.0, 0.0722], ["C", 0.3333, 0.3333, 0.0722], ["C", 0.5, 0.6667, 0.0722], ["C", 0.5, 0.1667, 0.0722], ["C", 0.6667, 0.5, 0.0722], ["C", 0.8333, 0.8333, 0.0722], ["C", 0.6667, 1.0, 0.0722], ["C", 0.8333, 0.3333, 0.0722], ["C", 0.0, 0.6667, 0.0722], ["C", 0.0, 0.1667, 0.0722], ["Si", 0.1667, 0.5, 0.1157], ["Si", 0.3333, 0.8333, 0.1157], ["Si", 0.1667, 1.0, 0.1157], ["Si", 0.3333, 0.3333, 0.1157], ["Si", 0.5, 0.6667, 0.1157], ["Si", 0.5, 0.1667, 0.1157], ["Si", 0.6667, 0.5, 0.1157], ["Si", 0.8333, 0.8333, 0.1157], ["Si", 0.6667, 1.0, 0.1157], ["Si", 0.8333, 0.3333, 0.1157], ["Si", 0.0, 0.6667, 0.1157], ["Si", 0.0, 0.1667, 0.1157], ["C", 0.1667, 0.6667, 0.1302], ["C", 0.3333, 0.0, 0.1302], ["C", 0.1667, 0.1667, 0.1302], ["C", 0.3333, 0.5, 0.1302], ["C", 0.5, 0.8333, 0.1302], ["C", 0.5, 0.3333, 0.1302], ["C", 0.6667, 0.6667, 0.1302], ["C", 0.8333, 0.0, 0.1302], ["C", 0.6667, 0.1667, 0.1302], ["C", 0.8333, 0.5, 0.1302], ["C", 0.0, 0.8333, 0.1302], ["C", 0.0, 0.3333, 0.1302], ["Si", 0.1667, 0.6667, 0.1736], ["Si", 0.3333, 0.0, 0.1736], ["Si", 0.1667, 0.1667, 0.1736], ["Si", 0.3333, 0.5, 0.1736], ["Si", 0.5, 0.8333, 0.1736], ["Si", 0.5, 0.3333, 0.1736], ["Si", 0.6667, 0.6667, 0.1736], ["Si", 0.8333, 0.0, 0.1736], ["Si", 0.6667, 0.1667, 0.1736], ["Si", 0.8333, 0.5, 0.1736], ["Si", 0.0, 0.8333, 0.1736], ["Si", 0.0, 0.3333, 0.1736], ["C", 1.0, 0.5, 0.1879], ["C", 0.1667, 0.8333, 0.1879], ["C", 0.0, 0.0, 0.1879], ["C", 0.1667, 0.3333, 0.1879], ["C", 0.3333, 0.6667, 0.1879], ["C", 0.3333, 0.1667, 0.1879], ["C", 0.5, 0.5, 0.1879], ["C", 0.6667, 0.8333, 0.1879], ["C", 0.5, 1.0, 0.1879], ["C", 0.6667, 0.3333, 0.1879], ["C", 0.8333, 0.6667, 0.1879], ["C", 0.8333, 0.1667, 0.1879], ["Si", 1.0, 0.5, 0.2314], ["Si", 0.1667, 0.8333, 0.2314], ["Si", 0.0, 0.0, 0.2314], ["Si", 0.1667, 0.3333, 0.2314], ["Si", 0.3333, 0.6667, 0.2314], ["Si", 0.3333, 0.1667, 0.2314], ["Si", 0.5, 0.5, 0.2314], ["Si", 0.6667, 0.8333, 0.2314], ["Si", 0.5, 1.0, 0.2314], ["Si", 0.6667, 0.3333, 0.2314], ["Si", 0.8333, 0.6667, 0.2314], ["Si", 0.8333, 0.1667, 0.2314], ["C", 0.1667, 0.6667, 0.2459], ["C", 0.3333, 0.0, 0.2459], ["C", 0.1667, 0.1667, 0.2459], ["C", 0.3333, 0.5, 0.2459], ["C", 0.5, 0.8333, 0.2459], ["C", 0.5, 0.3333, 0.2459], ["C", 0.6667, 0.6667, 0.2459], ["C", 0.8333, 0.0, 0.2459], ["C", 0.6667, 0.1667, 0.2459], ["C", 0.8333, 0.5, 0.2459], ["C", 0.0, 0.8333, 0.2459], ["C", 0.0, 0.3333, 0.2459], ["H", 0.1667, 0.6667, 0.2705], ["H", 0.3333, 0.0, 0.2705], ["H", 0.1667, 0.1667, 0.2705], ["H", 0.3333, 0.5, 0.2705], ["H", 0.5, 0.8333, 0.2705], ["H", 0.5, 0.3333, 0.2705], ["H", 0.6667, 0.6667, 0.2705], ["H", 0.8333, 0.0, 0.2705], ["H", 0.6667, 0.1667, 0.2705], ["H", 0.8333, 0.5, 0.2705], ["H", 0.0, 0.8333, 0.2705], ["H", 0.0, 0.3333, 0.2705], ["Hf", 0.7674, 0.4698, 0.8038], ["O", 0.9882, 0.9879, 0.6686], ["O", 0.7485, 0.0878, 0.8219], ["O", 0.1567, 0.8294, 0.6668], ["O", 0.5446, 0.3981, 0.7931], ["Hf", 0.9877, 0.3137, 0.6962], ["O", 0.0491, 0.1021, 0.9078], ["O", 0.1688, 0.8391, 0.9607], ["O", 0.4953, 0.8062, 0.9076], ["Hf", 0.6273, 0.149, 0.6943], ["O", 0.1794, 0.6646, 0.9151], ["O", 0.705, 0.2633, 0.7835], ["O", 0.2091, 0.7734, 0.7811], ["O", 0.7598, 0.8308, 0.9019], ["Hf", 0.4267, 0.2477, 0.756], ["O", 0.7862, 0.1302, 0.8962], ["O", 0.8044, 0.6615, 0.7796], ["O", 0.3291, 0.2225, 0.9031], ["O", 0.0636, 0.9364, 0.7858], ["O", 0.4788, 0.1064, 0.7283], ["O", 0.0584, 0.7882, 0.846], ["O", 0.9822, 0.244, 0.7747], ["O", 0.6691, 0.3335, 0.6691], ["Hf", 0.1565, 0.9967, 0.6952], ["O", 0.669, 0.9923, 0.7179], ["O", 0.8418, 0.1513, 0.9614], ["O", 0.0945, 0.3839, 0.892], ["O", 0.0061, 0.4959, 0.6682], ["Sr", 0.4141, 0.5655, 0.7103], ["Hf", 0.5687, 0.0971, 0.8113], ["Hf", 0.1658, 0.5564, 0.7701], ["Hf", 0.57, 0.6722, 0.9272], ["O", 0.4921, 0.988, 0.9628], ["Hf", 0.4174, 0.1254, 0.8745], ["O", 0.7665, 0.5699, 0.8422], ["Hf", 0.1945, 0.2763, 0.8752], ["O", 0.5118, 0.5109, 0.9633], ["O", 0.3174, 0.9735, 0.9069], ["Hf", 0.2034, 0.9461, 0.8197], ["O", 0.5566, 0.6836, 0.8106], ["Hf", 0.5169, 0.357, 0.9328], ["O", 0.4956, 0.0003, 0.6658], ["Hf", 0.3808, 0.9102, 0.7512], ["O", 0.0034, 0.9974, 0.9615], ["O", 0.9595, 0.5459, 0.7797], ["Hf", 0.9595, 0.2715, 0.8196], ["O", 0.1479, 0.3268, 0.669], ["Hf", 0.1878, 0.4832, 0.932], ["O", 0.6935, 0.7052, 0.7176], ["Hf", 0.0656, 0.1033, 0.7593], ["Hf", 0.9996, 0.7429, 0.7563], ["O", 0.5887, 0.2523, 0.9041], ["O", 0.8266, 0.9654, 0.7688], ["O", 0.8906, 0.5131, 0.8982], ["O", 0.3808, 0.065, 0.7857], ["Hf", 0.7572, 0.8008, 0.7986], ["Hf", 0.1545, 0.6728, 0.6971], ["O", 0.6515, 0.3416, 0.9622], ["Hf", 0.7765, 0.3074, 0.8824], ["O", 0.394, 0.96, 0.8415], ["O", 0.0452, 0.1863, 0.8432], ["Hf", 0.9855, 0.6481, 0.9339], ["Hf", 0.8514, 0.0269, 0.9283], ["O", 0.3228, 0.7262, 0.7297], ["O", 0.3086, 0.1402, 0.6674], ["O", 0.0174, 0.5059, 0.9619], ["O", 0.9578, 0.1382, 0.7213], ["O", 0.3295, 0.1689, 0.9612], ["O", 0.6376, 0.5422, 0.9096], ["Sr", 0.1258, 0.6014, 0.8596], ["O", 0.6079, 0.231, 0.8482], ["O", 0.8199, 0.1725, 0.6668], ["O", 0.8837, 0.3906, 0.8406], ["O", 0.8352, 0.859, 0.8405], ["O", 0.1891, 0.8602, 0.7249], ["O", 0.9793, 0.9097, 0.7277], ["O", 0.1508, 0.4742, 0.8124], ["O", 0.0156, 0.8219, 0.9085], ["Sr", 0.6444, 0.9008, 0.8623], ["O", 0.5331, 0.5089, 0.6687], ["Hf", 0.8007, 0.9106, 0.7031], ["O", 0.3395, 0.5355, 0.7668], ["O", 0.8496, 0.6616, 0.9629], ["Hf", 0.8681, 0.7376, 0.8704], ["O", 0.9312, 0.621, 0.7185], ["O", 0.8357, 0.6687, 0.6651], ["O", 0.1668, 0.3382, 0.9629], ["Hf", 0.7134, 0.5438, 0.699], ["Hf", 0.1652, 0.0243, 0.9296], ["O", 0.5646, 0.9675, 0.7751], ["O", 0.5488, 0.4028, 0.7274], ["O", 0.6774, 0.8425, 0.6662], ["Hf", 0.7703, 0.1229, 0.7559], ["O", 0.2617, 0.2577, 0.7813], ["O", 0.6814, 0.8376, 0.9607], ["O", 0.1057, 0.4828, 0.7245], ["O", 0.2544, 0.1102, 0.8479], ["O", 0.3432, 0.4204, 0.8478], ["Hf", 0.3979, 0.4655, 0.8045], ["O", 0.8031, 0.274, 0.7224], ["Hf", 0.3653, 0.8435, 0.9326], ["O", 0.368, 0.5078, 0.9143], ["O", 0.3402, 0.6693, 0.9622], ["O", 0.3062, 0.6645, 0.6689], ["O", 0.2363, 0.1474, 0.7297]]}, "definitions": "The barrier for holes is the channel's valence edge less the insulator's, and that for electrons is the insulator's conduction edge less the channel's. By our own rule, the glass's valence edge passes over one filled level for every 20 anions, which in oxides usually puts it 0.2 to 0.7 eV under the highest, and with nitrogen can put it further. Its conduction edge passes over up to as many empty levels that are spread over fewer than ten atoms.", "run_times": ["r²SCAN and HSE06 on the channel's crystal (8 atoms): 8 s on 16 vCPUs (Intel Xeon).", "melt, quench and vibrations of the glass with PET-MAD, 6 runs (99 atoms): 795 to 2,281 s each on 4 vCPUs (AMD EPYC, Intel Xeon).", "r²SCAN relaxation of the glass in the DFT code, 6 runs (99 atoms): 167 to 501 s each on 16 vCPUs (AMD EPYC, Intel Xeon).", "levels of the glass in the DFT code, once with HSE06 and twice with dielectric-dependent PBE0, 6 runs (99 atoms): 521 to 1,054 s each on 16 vCPUs (AMD EPYC).", "melt and quench of the insulator on the channel with PET-MAD, 10 runs (273 atoms): 629 to 1,533 s each on 16 vCPUs (AMD EPYC, Intel Xeon).", "r²SCAN relaxation of the stack in the DFT code, 10 runs (369 atoms): 225 to 773 s each on 16 vCPUs (AMD EPYC)."]}